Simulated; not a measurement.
{"material": "amorphous Al₈₀P₂₀ oxide", "family": "silicate glasses and oxynitrides", "design": {"base": "Al", "second": "P", "second_percent": 20, "third": null, "third_percent": 0, "fourth": null, "fourth_percent": 0, "nitrogen": 0}, "nominal_atomic_percent": {"Al": 29.63, "O": 62.96, "P": 7.41}, "method": "The learned potential PET-MAD-S 1.6 cooled 6 melts of about 99 atoms (starting temperature 3200 to 3600 K) at 70 to 79 K/ps, with its pressure corrected to DFT's, to 45% of their starting temperature, and then to 300 K in a few ps. r²SCAN+rVV10 then relaxed each glass's atoms and volume at 0 K. Springs kept the hot anions from pairing. So fast a quench leaves more disorder than a real glass has, and the composition may really crystallise or unmix. VASP then calculated the cells in r²SCAN+rVV10 at one k-point, without spin. A cell counts as relaxed if no force is over 0.15 eV/Å. A learned potential proposes how the ions follow a strain or a field, and directions in which it slides are pinned. That can leave one cell's modulus a fifth too high. The moduli are Voigt's averages, an upper bound. Neighbours are counted within 1.32 times the cation's usual distance to its three nearest anions, and their means are over the cations. The mean bond length averages each kind of bond's median. The formation energy is from the elements' crystals and molecules, whose runs had their own cutoff and k-meshes, with no correction. The electrons' responses are plain r²SCAN's. The spectrum is of independent electrons on a finer mesh, with the empty bands raised by HSE06's shift. Tauc's line is fitted where α is 30,000 to 200,000 per cm, and no gap is given where it ends well below the cells' lowest transitions. The index is at 633 nm, from ε∞ in a finite field, with that spectrum's dispersion.", "check_against_measurements": {"summary": "Against measurements on dense films and bulk glasses of oxides and oxynitrides, this method's mean error, and its root-mean-square error in a change, were: density 1% low and 5% (45 cases); Young's modulus 18% low and 21% (29 cases); index 1% high and 3% (34 cases); dielectric constant κ 3% low and 37% (76 cases); Tauc gap 13% low and 23% (31 cases, and 1 with no value). Over amorphous materials of all sorts, they were 1% high and 2% for 50 bond lengths, and 1% high and 13% for 53 coordination numbers. No formation energy or thermal conductivity was compared.", "properties": {"density": {"bar": "met", "least_change_taken_as_resolved": "12%"}, "Young's modulus": {"bar": "missed, with an error in a change of 21% (23% among films), against a bar of 11% and 64% for predicting no change", "least_change_taken_as_resolved": "26%"}, "refractive index": {"bar": "missed, with an error in a change of 4.1% among films, against a bar of 3.5% and 19% for predicting no change", "least_change_taken_as_resolved": "7%"}, "dielectric constant κ": {"bar": "missed, with an error in a change of 37% (45% among films), against a bar of 15% and 90% for predicting no change", "least_change_taken_as_resolved": "45%"}, "Tauc gap": {"bar": "missed, with an error in a change of 23%, against a bar of 9% and 39% for predicting no change", "least_change_taken_as_resolved": "26%"}, "mean bond length": {"bar": "missed, with an error in a change of 2.7% among films, against a bar of 2% and 22% for predicting no change", "least_change_taken_as_resolved": "4%"}, "mean coordination number": {"bar": "missed, with an error in a change of 13% (15% among films), against a bar of 10% and 69% for predicting no change", "least_change_taken_as_resolved": "17%"}}}, "density_g_per_cm3": {"mean": 2.854, "standard_error": 0.034, "cells": 6}, "youngs_modulus_gpa": {"mean": 108.836, "standard_error": 5.716, "cells": 6}, "refractive_index": {"mean": 1.601, "standard_error": 0.008, "cells": 4}, "static_dielectric_constant": {"mean": 6.372, "standard_error": 0.324, "cells": 4}, "tauc_gap_ev": {"mean": 6.235, "standard_error": 0.079, "cells": 4}, "mean_coordination": {"mean": 4.373, "standard_error": 0.034, "cells": 6}, "mean_bond_length_angstrom": {"mean": 1.746, "standard_error": 0.002, "cells": 6}, "formation_energy_ev_per_atom": {"mean": -3.029, "standard_error": 0.01, "cells": 6}, "reuss_lower_bound_on_youngs_modulus_gpa": 99.03, "neighbours": {"Al": {"O": {"number": 4.466, "median_distance_angstrom": 1.795}}, "O": {"Al": {"number": 2.102, "median_distance_angstrom": 1.795}, "P": {"number": 0.471, "median_distance_angstrom": 1.527}}, "P": {"O": {"number": 4.0, "median_distance_angstrom": 1.527}}}, "spectrum": {"note": "Near and below the gap it includes the defect states that so fast a quench leaves.", "photon_energy_ev": [5.2, 5.7, 6.2, 6.7, 7.2, 7.7, 8.2, 8.7, 9.2], "epsilon_2": [0.0, 0.002, 0.012, 0.053, 0.15, 0.275, 0.477, 0.716, 0.918]}, "notes_on_the_results": {"remarks": ["HSE06's highest filled and lowest empty levels at Γ, which may be a defect's, lie 5.87, 5.45, 6.14, 5.88 eV apart in the cells. It puts the six levels on each side of the gap 1.16 eV further apart, on average, than r²SCAN does.", "Tauc's line is fitted to the cells' mean r²SCAN spectrum of independent electrons, raised by that much, where α is 30,000 to 200,000 cm⁻¹. α first reaches 10,000 cm⁻¹ at 6.70 eV and 100,000 cm⁻¹ at 8.15 eV.", "The cells' own indices are 1.593, 1.602, 1.623, 1.587, and those cells' mean density is 2.882 g/cm³."]}, "run_times": ["melt and quench on the learned potential PET-MAD-S 1.6 (with VASP's single points, to correct its pressure), 6 runs (97 to 103 atoms): 2,834 to 7,873 s each on 4 vCPUs (AMD EPYC, Intel Xeon).", "r²SCAN+rVV10 relaxation in VASP, 6 runs (97 to 103 atoms): 193 to 383 s each on 16 vCPUs (AMD EPYC, Intel Xeon).", "r²SCAN response to a field in VASP, 4 runs (97 to 103 atoms): 511 to 1,259 s each on 16 vCPUs (AMD EPYC, Intel Xeon).", "r²SCAN+rVV10 force constants in VASP, 4 runs (97 to 103 atoms): 395 to 609 s each on 16 vCPUs (AMD EPYC, Intel Xeon).", "r²SCAN+rVV10 elastic constants in VASP, 6 runs (97 to 103 atoms): 557 to 1,097 s each on 16 vCPUs (AMD EPYC, Intel Xeon).", "HSE06 levels in VASP, 4 runs (97 to 103 atoms): 78 to 108 s each on 16 vCPUs (AMD EPYC).", "r²SCAN optical spectrum in VASP, 4 runs (97 to 103 atoms): 278 to 554 s each on 16 vCPUs (AMD EPYC, Intel Xeon)."]}